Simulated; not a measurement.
{"formula": "Zr3Co2In2", "space_group": "Cmmm", "property": "relaxed structure and formation energy", "method": {"name": "r²SCAN", "program": "dft", "known_error": "On magnetic metals in our tests, it missed measured formation enthalpies by 0.08 eV per atom and volumes by 2% on average. Its competing phases and elements may have used any of our builds. Put on one zero, their energies agreed within 0.13 meV per atom in nine of ten, but about one magnetic run in fifty ended in another state."}, "notes": ["A learned potential took the relaxation's first steps, and DFT finished it. No distortion of lower symmetry was looked for, except any that an order of spins or orbitals brings, so the crystal may be unstable against one.", "The hull is built from a list of measured and predicted phases of these elements, in the same method. Most of those were relaxed by a learned potential and then loosely by DFT, which in a few left the potential's cell as it was.", "In our tests the cohesive energies of 22 transition metals missed by 0.4 eV per atom on average, and a compound carries its elements' errors in proportion.", "The states at the Fermi level are averaged over about 0.1 eV.", "A label such as Zr1 counts that element's sites, in the structure's order.", "The formation energy is relative to ω-Zr (lower in r²SCAN than its usual form), ferromagnetic fcc Co (lower in r²SCAN than its usual form) and tetragonal In.", "Our list of phases has no other structure of this formula, so none was compared.", "r²SCAN puts the magnetic metals Cr, Fe and Co too low in energy beside many of their compounds, so one that has been made can seem unstable, most of all where that element is among its competing phases. In our tests, the formation energies of CoSb, Co₂P, Zr₂Co, HfCo₂, FeGe, FeSi and Cr₃Si lay about 0.1 to 0.2 eV per atom above measured ones, but those of Pt's alloys with Cr or Fe (CrPt₃, FePt, FePt₃ and Fe₃Pt) lay about as far below.", "r²SCAN can give a metal moments that are too large, or that the real one lacks, and can choose the wrong order."], "values": {"formation_energy_eV_per_atom": -0.331, "energy_above_hull_meV_per_atom": 59, "cohesive_energy_eV_per_atom": 4.81, "band_gap_eV": 0.0, "states_at_fermi_level_per_eV_per_atom": 0.42, "unenhanced_sommerfeld_coefficient_mJ_per_K2_per_mol_of_atoms": 0.98, "density_g_per_cm3": 7.75, "volume_Å3_per_atom": 19.01, "magnetic_order": "antiferromagnetic", "kind_of_order_is_decided_in_this_method": true, "net_moment_μB_per_formula_unit": 0.0, "dimensions_of_bonding": 3, "is_polar": false, "nearest_neighbours_Å": {"Co–Co": 2.3, "Zr–Co": 2.62, "Co–In": 2.78, "Zr–In": 3.11}, "neighbours": {"Zr1": "8 In at 3.11 Å and 4 Zr (2 at 3.45 and 2 at 3.56 Å)", "Zr2": "6 Co (4 at 2.62 and 2 at 2.96 Å), 4 In at 3.14 Å and 2 Zr at 3.45 Å", "Co": "2 Co at 2.30 Å (97° apart), 6 Zr (4 at 2.62 and 2 at 2.96 Å) and 1 In at 2.78 Å", "In": "1 Co at 2.78 Å, 8 Zr (4 at 3.11 and 4 at 3.14 Å) and 4 In (2 at 3.45 and 2 at 3.56 Å)"}, "lowest_mixture_of_other_formulas": [{"formula": "Zr5Co2In4", "space_group": "Pbam", "share_of_atoms": 0.673, "formation_energy_eV_per_atom": -0.428, "structure_is_by_analogy": true}, {"formula": "ZrCo", "space_group": "Pm-3m", "share_of_atoms": 0.163, "formation_energy_eV_per_atom": -0.318, "structure_is_from": "the Materials Project"}, {"formula": "Co2ZrIn", "space_group": "Fm-3m", "share_of_atoms": 0.163, "formation_energy_eV_per_atom": -0.304, "structure_is_from": "the Materials Project"}], "energy_above_that_mixture_meV_per_atom": 59}, "structure": {"cell": {"a": 3.449, "b": 21.664, "c": 3.561}, "sites": [["Zr", "2a", 0, 0, 0], ["Zr", "4i", 0, 0.176, 0], ["Co", "4j", 0, 0.285, 0.5], ["In", "4j", 0, 0.4133, 0.5]], "relaxed_in": "r²SCAN", "before_relaxation": {"source": "a calculated one from the Alexandria database", "space_group": "Cmmm", "cell": {"a": 3.571, "b": 21.718, "c": 3.451}, "sites": [["Zr", "2a", 0, 0, 0], ["Zr", "4i", 0, 0.1786, 0], ["Co", "4j", 0, 0.2861, 0.5], ["In", "4j", 0, 0.4126, 0.5]]}}, "run_times": {"relaxation_and_ground_state": ["The learned potential PET-OMat, first guess at the structure, which DFT may not use (7 atoms): 11 s on 4 vCPUs (AMD EPYC).", "r²SCAN single point, 10 runs: from 10 s (7 atoms, 320 k-points, light settings) to 24 s (7 atoms, 320 k-points, spin-polarised, light settings) on 4 vCPUs (AMD EPYC), summing to 2.9 min.", "r²SCAN single point, 18 runs (spin-polarised): from 8 s (14 atoms, 160 k-points, light settings) to 40 s (14 atoms, 360 k-points) on 16 vCPUs (AMD EPYC), summing to 5.6 min.", "r²SCAN relaxation, 6 runs (spin-polarised): from 12 s (7 atoms, 288 k-points, 2 steps) to 44 s (14 atoms, 360 k-points, 4 steps) on 16 vCPUs (AMD EPYC), summing to 2.8 min.", "r²SCAN single point, 4 runs (14 atoms, spin-polarised, light settings): from 34 s (240 k-points) to 1.9 min (160 k-points) on 16 vCPUs (AMD EPYC), summing to 4.9 min.", "r²SCAN single point, 2 runs (7 atoms, spin-polarised, light settings): 2.9 min (432 k-points) and 3.1 min (336 k-points) on 4 vCPUs (AMD EPYC).", "r²SCAN single point with band energies (14 atoms, 360 k-points, bands at 174 k-points, spin-polarised): 56 s on 16 vCPUs (AMD EPYC).", "Together these used 4.4 vCPU-hours."]}}